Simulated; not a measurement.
{"formula": "AgCuHgSiS4", "space_group": "I-4", "property": "point defect", "of": {"defect": "Mn on Cu's site"}, "method": {"name": "HSE06 supercell at one k-point, with the atoms held where r²SCAN left them after a search in PBEsol, and corrected for its size", "program": "VASP 6.6.1, with our DFT code for the band gap and the permittivities, and pydefect 0.10.1 for the correction", "known_error": "Twelve levels of V to Ni in five semiconductors, none an oxide or halide, lay 0.2 eV too near the valence band on average and up to 0.75."}, "notes": ["Charges from +4 to 0 were calculated, in a supercell of 48 atoms whose images lie 10.3 Å apart. There, at one mean-value k-point, away from Γ, VASP relaxed 27 defect structures with PBEsol, and then, with r²SCAN, the best at each charge that the defect held. A relaxation stops, often at its first step in the second functional, once it is predicted to gain under 4 meV more in the first or 8 meV in the second, and that gain is counted. One that runs out of steps may have up to 50 meV left. The size correction (after Kumagai and Oba) uses a static permittivity of 10.4 to 15.5 by axis.", "Where Mn has a partly filled d or f shell, its levels are less sure, since its structures and spins come from semilocal functionals, and a hybrid too can misplace such a shell.", "Only the nearest neighbours are listed, so longer bonds may be left out.", "The remaining notes are on the crystal's structure and ground state.", "r²SCAN puts Cu's and Ag's filled d levels too high, so such a compound's gap is typically 0.6 to 1.1 eV too narrow, and can close."], "caution": "Some of these results are doubtful; see the notes after them.", "structure": {"cell": {"a": 5.574, "c": 10.657}, "sites": [["Ag", "2a", 0, 0, 0], ["Cu", "2b", 0, 0, 0.5], ["Hg", "2c", 0, 0.5, 0.25], ["Si", "2d", 0, 0.5, 0.75], ["S", "8g", 0.197, 0.2662, 0.6277]], "relaxed_in": "r²SCAN", "starting_structure": "a calculated one from the Open Quantum Materials Database"}, "values": {"host_band_gap_eV": 1.46, "stable_charges": [1, 0], "further_charges_may_be_stable": true, "transition_levels": [{"charges": "+1/0", "above_valence_band_eV": null, "below_conduction_band_eV": null}]}, "ground_state": {"method": "r²SCAN", "program": "our DFT code", "energy_above_hull_meV_per_atom": 7, "magnetic_order": "none"}, "notes_on_the_results": {"notes": ["VASP then ran HSE06 on two of the defect's structures and on the perfect cell, with the atoms held. Those are the states that were stable in r²SCAN or might become so, with any other spin that lay lowest in PBEsol but that neither of the two could hold, and the hybrid hasn't tested any other charge. The valence-band top is the perfect cell's highest level, moved by r²SCAN's step from its k-point to the true top, and the gap of 1.5 eV is HSE06's by our DFT code. These values leave out spin–orbit coupling, which narrows the ground state's gap by 0.03 eV.", "As the Fermi level rises through the gap, the defect's charge goes from +1 to 0. (+1/0) isn't settled: at a charge of 0, a further electron may well be held like the one before it, but this method can't show by how much. It isn't known whether the defect can turn negative.", "Counting from the valence-band top, the study from r²SCAN's energies, in the same gap, has (+1/0) not settled.", "At a charge of +1, with five unpaired electrons and 97% of the atoms' spin on one Mn, it has 4 S at 2.40 Å, where Cu had 4 S at 2.29 Å.", "In HSE06 some of the charge is in a band at a charge of 0, so that state is left out.", "These further numbers aren't settled. A state at a charge of 0 isn't counted, since some of the charge is in a band. If it is counted, then by HSE06's own states, at +1 and 0, (+1/0) lies 0.35 eV inside the conduction band. The energy of so spread an electron depends on the cell. At its one k-point, the perfect crystal's lowest empty level lies 0.57 eV above the conduction-band bottom, and the electron gains up to 0.13 eV by exchange with itself."]}, "run_times": {"this_property": ["Our DFT code, r²SCAN single point (8 atoms, 4×4×4 k-mesh): 6 s on 4 vCPUs (AMD EPYC).", "Our DFT code, HSE06 single point with band energies (8 atoms, 5×5×5 k-mesh, bands at 2 k-points): 60 s on 16 vCPUs (AMD EPYC).", "Our DFT code, r²SCAN single point with band energies (8 atoms, 128 k-points, bands at 4 k-points): 11 s on 4 vCPUs (AMD EPYC).", "Our DFT code, r²SCAN DFPT Γ-point phonons, permittivity and Born charges with their ground state (8 atoms, 245 k-points, 980-point k-mesh for the density and further k-points of its own for the field's response): 62 s on 16 vCPUs (AMD EPYC).", "pydefect, finite-size charge corrections, 28 runs: 2 to 3 s each on 4 vCPUs, summing to 65 s.", "Its runs, timed or not, include those on the perfect crystal, and the semilocal search for the defect's structures."]}}